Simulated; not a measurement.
{"formula": "RhZn6", "space_group": "Fm-3m", "property": "orbital make-up of the electronic states", "method": {"name": "r²SCAN, with Löwdin's projections of the states", "program": "our DFT code", "known_error": "In our tests on 61 crystals, our DFT code and VASP agreed within 0.05 eV on a centre and 1 point on a share nine times in ten, but another choice of orbitals often changes a share by 10 to 60% of itself, and typically moves a centre by 0.1 eV, or by 0.3 for an early metal's d and 0.7 for a metal's p."}, "notes": ["Our DFT code projects the states on free atoms' orbitals, made orthogonal by Löwdin's method, and our own script averages over energy, so counts and shares are approximate.", "A shell's centre is the mean energy of the middle 80% of its filled states, over all its element's atoms, and its marks are the means around their 10% and 90% points. Its count includes its share of the bonds, so a formally empty shell has one too.", "In our tests against measurement (in arXiv:1505.05245 and arXiv:2007.11150), r²SCAN put the d states of Zn and Cd 1.6 to 3.2 eV too high.", "Energies are from the Fermi level, and states are counted down to −12 eV, or −17 for Zn 3d. A shell may have gaps between its marks, so its centre is a mean and needn't be a level. Weight in a distant band can pull a mark far out, and the centre too.", "Densities of states are of both spins, and are converged to about 5%, except beside narrow peaks and in dips. Those at the Fermi level are averaged over about 0.1 eV, so beside a steep edge they take in its tail."], "caution": "Some of these results are doubtful; see the notes after them.", "structure": {"cell": {"a": 7.468}, "sites": [["Rh", "4a", 0, 0, 0], ["Zn", "24d", 0, 0.25, 0.25]], "relaxed_in": "r²SCAN", "starting_structure": "a calculated one from the Open Quantum Materials Database"}, "values": {"filled_shells": {"Rh 4d": {"electrons_per_atom": 8.8, "centre_eV": -3.15, "lower_mark_eV": -5.5, "upper_mark_eV": -1.6}, "Zn 3d": {"electrons_per_atom": 10.0, "centre_eV": -8.01, "lower_mark_eV": -8.6, "upper_mark_eV": -7.4}}, "states_at_the_fermi_level_per_eV_per_atom": 0.3, "mean_states_per_eV_per_atom_in_ranges_from_the_fermi_level": {"−1.5 to 0 eV": 0.25, "−0.3 to 0 eV": 0.27, "0 to 0.3 eV": 0.37, "0 to 1.5 eV": 0.34}, "shares_at_the_fermi_level_percent": {"Rh 4d": 22, "Zn 3d": 2, "the rest": 76}, "states_at_the_fermi_level_per_eV_per_atom_of_its_element": {"Rh 4d": 0.46, "Zn 3d": 0.006}}, "ground_state": {"method": "r²SCAN", "program": "our DFT code", "energy_above_hull_meV_per_atom": 45, "magnetic_order": "none"}, "notes_on_the_results": {"notes": ["Within 1.5 eV of the Fermi level the density of states, per eV and atom and averaged over about 0.1 eV, is highest (0.40) at +0.25 eV. Within 1.5 eV of the Fermi level it is lowest (0.14) at the lower end of that range.", "The rest of the states lies in shells that aren't named, such as most elements' outer s, or in no orbital, as between the atoms. At the Fermi level it is so large that the named shells are a poor description. Most metals' empty p shells aren't projected on, so their neighbours' counts and shares take in part of that weight."]}, "run_times": {"this_property": ["Our DFT code, r²SCAN single point with density of states (7 atoms, 8×8×8 k-mesh, 15×15×15 k-mesh for the density of states): 23 s on 4 vCPUs (Intel Xeon)."]}}